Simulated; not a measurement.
{"formula": "Nb2PS10", "space_group": "P2_12_12", "property": "doping limits", "method": {"name": "r²SCAN+rVV10 supercells of the charged native defects, at one k-point, corrected for their size, and set against HSE06's band edges", "program": "VASP 6.6.1, with our DFT code for the band edges and the permittivity, and pydefect 0.10.1 for the correction", "known_error": "Where two crystals' limits differed by 0.75 eV or more, the one with the lower value had reached the higher measured carrier density in 26 of 26 p-type pairs, mostly against three oxides, and 36 of 47 n-type ones, and in wide gaps the limits can be too hopeful by 0.7 eV or more."}, "notes": ["A limit is the Fermi level at which the first of these native defects costs nothing, and says nothing of whether a dopant dissolves or is shallow.", "The remaining notes are on the crystal's structure and ground state.", "The gap in r²SCAN+rVV10 is typically 20 to 30% too narrow, by our tests."], "values": {"host_band_gap_eV": 2.36, "p_type_limit_above_valence_band_eV": null, "n_type_limit_below_conduction_band_eV": null, "growth_for_these_limits": "the best for each doping", "are_only_lower_bounds": true}, "structure": {"cell": {"a": 12.991, "b": 13.84, "c": 7.195}, "sites": [["Nb", "4c", 0.0827, 0.2457, 0.4394], ["Nb", "4c", 0.2093, 0.748, 0.4314], ["P", "4c", 0.0571, 0.6539, 0.1226], ["S", "4c", 0.0601, 0.6187, 0.3997], ["S", "4c", 0.0663, 0.8128, 0.6464], ["S", "4c", 0.0655, 0.8765, 0.3901], ["S", "4c", 0.0716, 0.5327, 0.9455], ["S", "4c", 0.0736, 0.2718, 0.0804], ["S", "4c", 0.1508, 0.357, 0.6815], ["S", "4c", 0.1704, 0.1074, 0.596], ["S", "4c", 0.1902, 0.7238, 0.0713], ["S", "4c", 0.2001, 0.3869, 0.4196], ["S", "4c", 0.2211, 0.1325, 0.3328]], "relaxed_in": "r²SCAN+rVV10", "starting_structure": "a measured one from the Crystallography Open Database"}, "ground_state": {"method": "r²SCAN+rVV10", "program": "our DFT code", "energy_above_hull_meV_per_atom": 0, "magnetic_order": "none"}, "notes_on_the_results": {"notes": ["The limits are from vacancies of Nb, P and S; the vacancies of whole P₂S₈ and S₂ groups; interstitial Nb, P and S; the antisites Nb on P, Nb on S, P on Nb, P on S, S on Nb and S on P. Of the sites of S, only three were calculated. Net charges are in brackets, with any spin. The elements' usual charges are no guide here, so each is taken with its electrons paired at growing charges of both signs, up to one that is too great for it, and beyond 4 only as far as its ions' full charges lead. Unpaired electrons are tried where one of those states has a level for them. A listed state needn't be the defect's stable one anywhere in the gap, and at a high charge may include carriers that the host traps beside it. A defect that rebuilds its bonds in a way that wasn't calculated may cost less, which would make a limit too hopeful. No group was calculated as an interstitial. The supercell has 104 atoms, and its images lie 14.4 Å apart. There, at one mean-value k-point, away from Γ, VASP relaxed 264 defect structures with PBEsol, and then, with r²SCAN+rVV10, each defect's best at each charge that it held. A relaxation stops, often at its first step in the second functional, once it is predicted to gain under 4 meV more in the first or 8 meV in the second, and that gain is counted. One that runs out of steps may have up to 50 meV left. The size correction (after Kumagai and Oba) uses a static permittivity of 4.8 to 7.5 by axis.", "Aligned by the mean electrostatic potential, HSE06's valence-band top lies 0.38 eV below r²SCAN+rVV10's, and its conduction-band bottom 0.32 eV above r²SCAN+rVV10's, whose gap is 1.65 eV with the supercell's settings. The chemical potentials are bounded by the crystal's competing phases, calculated in our DFT code with r²SCAN+rVV10 at 0 K. Any lower form of its own formula is ignored.", "p-type limit: not settled, since a calculation gave no energy for interstitial Nb (3+), which might pin first. The structures that did settle put it at −1.65 eV or more, counted from the valence-band top into the gap. Only with the Fermi level at that value would P on Nb (2+) cost nothing. This is with chemical potentials, counted from the elements at 0 K, of −3.89 eV for Nb, −1.12 eV for P and 0.00 eV for S, in equilibrium with solid NbS₃ from the Materials Project and solid Nb₄P₂S₂₁ from the Materials Project.", "In that growth, with the Fermi level at the valence-band top, the formation energies, in the order in which the donors would pin it, are 3.29 eV for P on Nb (2+), 1.69 eV for S on P (+), 3.51 eV for the S₂ vacancy (2+), 1.96 eV for P on S (+), 2.22 eV for S on Nb (+), 2.28 eV for the Nb vacancy (+), 2.41 eV for P on Nb (+, spin 1/2), 2.46 eV for the P vacancy (+), 7.80 eV for Nb on S (3+), 10.61 eV for the P₂S₈ vacancy (4+), 9.82 eV for the P₂S₈ vacancy (3+, spin 1/2), 3.31 eV for the S₂ vacancy (+, spin 1/2), 3.35 eV for interstitial P (+), 6.99 eV for Nb on S (2+, spin 1/2), 4.40 eV for Nb on S (+), 9.42 eV for the P₂S₈ vacancy (2+, spin 1) and 6.67 eV for interstitial Nb (+). Where a defect costs more at a greater charge, by these energies it never takes that charge with the Fermi level in the gap. P on Nb (2+) has 6 S at 2.31 to 2.59 Å, where Nb had 8 S at 2.50 to 2.65 Å and 1 Nb at 2.86 Å (of which 1 Nb is now 3.59 Å away and 2 S are now 3.21 Å away), and lies 0.5 Å off the site.", "n-type limit: not settled, since a calculation gave no energy for interstitial Nb (−) and the whole cell rearranged around the S vacancy (4−) and one form of S on Nb (3−), which might pin first. The structures that did settle put it at 0.47 eV or more, counted from the conduction-band bottom into the gap. With the Fermi level at that value, the S vacancy (2−) and interstitial S (2−) cost nothing. This is with chemical potentials, counted from the elements at 0 K, of −4.00 eV for Nb, −0.84 eV for P and −0.01 eV for S, in equilibrium with solid NbPS₆ (structure by analogy).", "In that growth, with the Fermi level at the conduction-band bottom, the formation energies, in the order in which the acceptors would pin it, are −0.94 eV for the S vacancy (2−), −0.94 eV for interstitial S (2−), −0.24 eV for interstitial S (−, spin 1/2), −0.43 eV for the Nb vacancy (2−, spin 1/2), −0.45 eV for interstitial S (4−), −0.16 eV for the Nb vacancy (3−), 0.09 eV for Nb on P (2−), 0.49 eV for the Nb vacancy (4−, spin 1/2), 0.41 eV for S on P (3−), 0.72 eV for the Nb vacancy (5−), 0.15 eV for the Nb vacancy (−, spin 1), 0.38 eV for S on P (2−, spin 1/2), 0.58 eV for S on Nb (3−), 0.42 eV for S on Nb (2−, spin 1/2), 1.01 eV for S on Nb (4−, spin 1/2), 1.38 eV for S on Nb (5−), 0.98 eV for the P vacancy (3−), 1.02 eV for P on S (3−), 0.68 eV for the P vacancy (2−, spin 1/2), 1.43 eV for P on Nb (4−), 1.55 eV for Nb on P (4−), 0.39 eV for S on Nb (−), 0.95 eV for P on Nb (2−), 0.65 eV for the S vacancy (−, spin 1/2), 3.36 eV for the P vacancy (5−), 0.70 eV for S on P (−), 0.80 eV for the P vacancy (−), 0.80 eV for P on S (−), 0.88 eV for interstitial P (−), 3.98 eV for Nb on S (4−, spin 1/2), 1.02 eV for Nb on P (−, spin 1/2), 3.12 eV for Nb on S (3−), 6.67 eV for the S₂ vacancy (5−, spin 1/2), 5.66 eV for the S₂ vacancy (4−, spin 1), 1.42 eV for P on Nb (−, spin 1/2), 4.60 eV for the S₂ vacancy (3−, spin 1/2), 5.22 eV for the P₂S₈ vacancy (3−, spin 1/2), 3.53 eV for Nb on S (2−, spin 1/2), 4.55 eV for the P₂S₈ vacancy (2−, spin 1), 4.99 eV for the S₂ vacancy (2−), 3.79 eV for the S₂ vacancy (−, spin 1/2), 4.97 eV for Nb on S (−) and 5.21 eV for the P₂S₈ vacancy (−, spin 1/2). Where a defect costs more at a greater charge, by these energies it never takes that charge with the Fermi level in the gap. For the P₂S₈ vacancy (4−), a lower form of the S₂ vacancy (4−, spin 1), interstitial Nb (3−), interstitial P (3−), a lower form of Nb on P (4−), Nb on P (5−), a lower form of S on Nb (5−), S on Nb (7−), S on P (5−) and S on P (7−) there is only a rough estimate from PBEsol, by which each would pin the Fermi level later. Around the S vacancy (2−), one S atom nearby moves 1.7 Å, to lie between two empty sites, and then has 1 P at 1.97 Å.", "The Nb vacancy (3+), the Nb vacancy (2+), the P vacancy (3+), the P vacancy (2+), the S vacancy (2+), the S vacancy (+), the P₂S₈ vacancy (6+), the P₂S₈ vacancy (+), the P₂S₈ vacancy (5+), the S₂ vacancy (4+), the S₂ vacancy (3+), interstitial P (3+), interstitial P (2+), interstitial S (2+), interstitial S (+), Nb on P (2+), Nb on P (+), Nb on S (5+), Nb on S (4+), P on Nb (4+), P on Nb (3+), P on S (3+), P on S (2+), S on Nb (3+), S on Nb (2+), S on P (3+) and S on P (2+) are left out, since each doesn't hold that charge here, and takes electrons from the valence band or from distant atoms. P on Nb (3−) is left out, since it doesn't hold that charge here, and gives electrons to the conduction band or to distant atoms. Interstitial Nb (5+) and the P vacancy (4−) are left out, since each gave no energy, so a limit may in truth lie deeper in the gap. Whether a defect holds a charge was tested only in PBEsol or r²SCAN, so a state that is left out might be held with the Fermi level between r²SCAN's band edge and HSE06's. One of the runs for each of interstitial Nb (+), interstitial P (+), Nb on S (5+), the Nb vacancy (−, spin 1), the Nb vacancy (3−), the S₂ vacancy (4−, spin 1), interstitial Nb (3−), Nb on S (−) and S on P (5−) gave no usable energy, so a cheaper form may have been missed. A hole or an electron in a wide orbital that is made of a band's own states is taken to move with that band's edge from r²SCAN to HSE06. The formation energies above include that change, which is 0.76 eV for the Nb vacancy (+), 0.76 eV for the P vacancy (+), 0.76 eV for interstitial Nb (+), 0.76 eV for interstitial P (+), 0.76 eV for Nb on S (3+), 0.38 eV for Nb on S (2+, spin 1/2), 0.76 eV for P on Nb (2+), 0.38 eV for the S vacancy (−, spin 1/2), 0.65 eV for the S₂ vacancy (2−), 0.32 eV for the S₂ vacancy (4−, spin 1) and 0.32 eV for the S₂ vacancy (5−, spin 1/2)."]}, "run_times": {"this_property": ["Our DFT code, r²SCAN single point (52 atoms, 8 k-points): 29 s on 4 vCPUs (Intel Xeon 6975P-C).", "Our DFT code, r²SCAN single point (52 atoms, 32 k-points): 21 s on 16 vCPUs (AMD EPYC).", "Our DFT code, r²SCAN single point with band energies, 2 runs (52 atoms, 8 k-points): 4 s (bands at 36 k-points) and 5 s (bands at 52 k-points) on one H100 GPU.", "Our DFT code, r²SCAN single point with band energies, 4 runs (52 atoms): from 34 s (16 k-points, bands at 4 k-points) to 1.9 min (8 k-points, bands at 8 k-points) on 4 vCPUs, summing to 4.8 min.", "Our DFT code, HSE06 single point with band energies (52 atoms, 4 k-points, bands at 3 k-points): 6.0 min on 32 vCPUs (AMD EPYC).", "Our DFT code, r²SCAN DFPT Γ-point phonons, permittivity and Born charges with their ground state (52 atoms, 16 k-points, further k-points of its own for the field's response): 8.5 min on 16 vCPUs (AMD EPYC).", "pydefect, finite-size charge corrections, 313 runs: 2 to 5 s each on 4 vCPUs, summing to 14 min.", "Its runs, timed or not, include those on the perfect crystal, and any on an element, but not those behind its hull of competing phases."]}}